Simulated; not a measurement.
{"formula": "BaAu9Sb2", "space_group": "R-3m", "property": "orbital make-up of the electronic states", "method": {"name": "r²SCAN, with Löwdin's projections of the states", "program": "our DFT code", "known_error": "In our tests on 61 crystals, our DFT code and VASP agreed within 0.05 eV on a centre and 1 point on a share nine times in ten, but another choice of orbitals often changes a share by 10 to 60% of itself, and typically moves a centre by 0.1 eV, or by 0.3 for an early metal's d and 0.7 for a metal's p."}, "notes": ["Our DFT code projects the states on free atoms' orbitals, made orthogonal by Löwdin's method, and our own script averages over energy, so counts and shares are approximate.", "A shell's centre is the mean energy of the middle 80% of its filled states, over all its element's atoms, and its marks are the means around their 10% and 90% points. Its count includes its share of the bonds, so a formally empty shell has one too.", "Energies are from the Fermi level, and states are counted down to −12 eV, or −17 for Ba 5p, Sb 5s and Sb 5p. A shell may have gaps between its marks, so its centre is a mean and needn't be a level. Weight in a distant band can pull a mark far out, and the centre too.", "Densities of states are of both spins, and are converged to about 5%, except beside narrow peaks and in dips. Those at the Fermi level are averaged over about 0.1 eV, so beside a steep edge they take in its tail.", "The empty d shell of Ba is projected on for the shares, and not for the counts.", "The d shell of Ba is wide enough to take in part of the neighbours' states, so its weight at the Fermi level can be too high.", "These states are calculated without spin–orbit coupling, which would split Au 5d, Ba 5p and Sb 5p."], "caution": "Some of these results are doubtful; see the notes after them.", "values": {"filled_shells": {"Ba 5p": {"electrons_per_atom": 6.0, "centre_eV": -13.92, "lower_mark_eV": -14.0, "upper_mark_eV": -13.9}, "Au 5d": {"electrons_per_atom": 9.7, "centre_eV": -4.44, "lower_mark_eV": -6.2, "upper_mark_eV": -2.8}, "Sb 5s": {"electrons_per_atom": 1.9, "centre_eV": -9.17, "lower_mark_eV": -11.1, "upper_mark_eV": -3.2}, "Sb 5p": {"electrons_per_atom": 3.3, "centre_eV": -3.23, "lower_mark_eV": -6.5, "upper_mark_eV": -0.7}}, "states_at_the_fermi_level_per_eV_per_atom": 0.35, "mean_states_per_eV_per_atom_in_ranges_from_the_fermi_level": {"−1.5 to 0 eV": 0.31, "−0.3 to 0 eV": 0.31, "0 to 0.3 eV": 0.33, "0 to 1.5 eV": 0.39}, "shares_at_the_fermi_level_percent": {"Sb 5p": 28, "Au 5d": 17, "Ba 5d": 12, "Sb 5s": 1, "the rest": 43}, "states_at_the_fermi_level_per_eV_per_atom_of_its_element": {"Ba 5d": 0.51, "Au 5d": 0.077, "Sb 5s": 0.017, "Sb 5p": 0.59}}, "structure": {"cell": {"a": 6.046, "c": 26.605}, "sites": [["Ba", "3a", 0, 0, 0], ["Au", "3b", 0, 0, 0.5], ["Au", "6c", 0, 0, 0.3306], ["Au", "18h", 0.1752, 0.8248, 0.2523], ["Sb", "6c", 0, 0, 0.1784]], "relaxed_in": "r²SCAN", "starting_structure": "a calculated one from the Alexandria database"}, "ground_state": {"method": "r²SCAN", "program": "our DFT code", "energy_above_hull_meV_per_atom": 91, "magnetic_order": "none"}, "notes_on_the_results": {"notes": ["Within 1.5 eV of the Fermi level the density of states, per eV and atom and averaged over about 0.1 eV, is highest (0.61) at +0.75 eV. Within 1.5 eV of the Fermi level it is lowest (0.12) at −0.85 eV.", "The rest of the states lies in shells that aren't named, such as most elements' outer s, or in no orbital, as between the atoms. At the Fermi level it is so large that the named shells are a poor description. Most metals' empty p shells aren't projected on, so their neighbours' counts and shares take in part of that weight.", "The remaining notes are on the crystal's structure and ground state.", "The crystal's relaxation moved far from the starting structure."]}, "run_times": {"this_property": ["Our DFT code, r²SCAN single point with density of states, 2 runs (12 atoms, 7×7×7 k-mesh, 13×13×13 k-mesh for the density of states): 36 to 45 s each on 16 vCPUs (AMD EPYC).", "Of these, the runs added for the analysis of the shells (methods run: r²SCAN) used 12 vCPU-minutes.", "Of these, the runs added for the analysis of the Fermi level (methods run: r²SCAN) used 9.6 vCPU-minutes.", "A calculation may also rest on runs that weren't added for it."]}}